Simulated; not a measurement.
{"formula": "Hf2MnIr", "space_group": "Fm-3m", "property": "optical response and colour of a metal", "method": {"name": "r²SCAN", "program": "dft", "known_error": "In our tests on 21 metals, its reflectance near 633 nm missed the measured one by 4 percentage points in the median, but by 19 to 28 in copper, TiN and AuAl₂, and in an earlier test by 38 in VN."}, "notes": ["The spectrum is that of independent particles, without local fields or spin–orbit coupling. The free electrons' damping isn't calculated, but taken as 0.1 eV. The transitions between bands are smeared by 0.1 eV, and their lifetimes, which would smooth peaks and dips, are left out.", "A reflectance is a flat surface's at normal incidence, and the colour is that of its mirror reflection in daylight. They and ε are means over polarisations. The film is free-standing and has that mean ε, and the sunlight is AM1.5G. The sphere is far smaller than the wavelength, and a value for a range is a mean over photon energy. The dip is the lowest clear local minimum from 390 to 750 nm, and its place is only rough.", "The lowest plasmon is taken as the first energy at which ε₁ rises through zero with an ε₂ under 2, or under 5 if that zero is sharp. The strongest peak of energy loss can lie far higher. Over 8 eV ε₁ often grazes zero, so the plasmon can be many eV wide, and another zero could have counted. Its energy hasn't been tested against measurement."], "values": {"unscreened_plasma_energy_of_free_electrons_eV": 2.74, "lowest_plasmon_eV": 14.01, "interband_onset_eV": null, "reflectance_percent": {"450 nm": 53, "550 nm": 52, "633 nm": 49, "650 nm": 51}, "permittivity_at_633_nm": {"ε1": 11, "ε2": 21}, "dip_in_reflectance": {"wavelength_nm": 610, "reflectance_percent": 49}, "interband_ε2": {"0.5 eV": 33, "0.75 eV": 22, "1 eV": 21, "1.25 eV": 23, "1.5 eV": 25, "2 eV": 20, "3 eV": 24, "5 eV": 8.7}, "colour_CIELAB": {"L*": 77, "a*": -2, "b*": -2, "C*": 3}, "sunlight_absorbed_by_an_opaque_piece_percent": 47, "daylight_through_a_10_nm_film_percent": 18, "absorption_of_a_small_sphere_in_water_um2_per_um3": {"400 to 700 nm": 8.7, "700 to 1350 nm": 3.4}, "mean_interband_ε2_from_800_to_2500_nm": 23}, "structure": {"cell": {"a": 6.412}, "sites": [["Hf", "8c", 0.25, 0.25, 0.25], ["Mn", "4a", 0, 0, 0], ["Ir", "4b", 0.5, 0.5, 0.5]], "relaxed_in": "r²SCAN", "starting_structure": "a calculated one from the Materials Project"}, "ground_state": {"method": "r²SCAN", "program": "dft", "energy_above_hull_meV_per_atom": 39, "magnetic_order": "none"}, "notes_on_the_results": {"notes": ["The mean ε₁ first rises through zero at 0.58 eV, but with an ε₂ of 31 that is too damped to count as a plasmon. The lowest zero that is sharp, or has little loss, is the plasmon at 14.01 eV.", "Up to 8 eV, the mean ε₂ of the transitions between bands has local peaks of 27 at 1.7 eV, 26 at 2.4 eV and 14 at 6.1 eV. It is already over 1 at 0.3 eV, the lowest energy that is looked at, so no onset is given. A clear window, in which it stays under 1 just above the plasmon, is looked for only where the plasmon lies under 5 eV.", "Between 0.5 and 5 eV, a small sphere of it in water absorbs with its most prominent peak at 4.56 eV, where its cross-section for each volume is 48 μm² per μm³ and ε is −0.18 + 9.0i. The sphere's plasmon needs ε₁ near −3.5 and a small ε₂.", "The remaining notes are on the crystal's structure and ground state.", "Spin–orbit coupling takes the ground state's density of states at the Fermi level from 0.14 to 0.11 per eV per atom. The states vary steeply with energy near the Fermi level, so their average can be far from the density at that level itself."]}, "run_times": {"this_property": ["r²SCAN single point with independent-particle optics (4 atoms, 1,024 k-points, 84 bands, k·p interpolation between the k-points): 40 s on 4 vCPUs (AMD EPYC)."]}}